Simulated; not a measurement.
{"material": "Tl(0001) on Co-ended CoSi(111) (FeSi structure)", "family": "metal films on silicides and a germanide", "design": {"metal": "Tl(0001)", "substrate": "CoSi(111):Co"}, "interface": "Tl(0001) on Co-ended CoSi(111) (FeSi structure)", "metal_structure": "hcp", "model": "A clean film on a clean face, at 0 K. It is strained to a common cell with at least six of its atoms to a layer, and never to a smaller one or a multiple of that, even where the two lattices match, so it usually meets the face at many different sites. The work of adhesion is the work to part them, or twice the metal's surface energy if that is less. The contact angle follows from it by the Young–Dupré equation.", "method": "r²SCAN+rVV10 with PAW at 450 eV, in the DFT code. The learned potential PET-MAD searched for the face's reconstruction and the film's placing, and DFT relaxed the lowest that it found, with the ceramic's lower half held and the film's outer layers rigid. There is no dipole correction. Each material's crystal and surface energy, and an insulator's band edges, were calculated once beforehand, and aren't among this design's timed runs.", "check_against_measurements": {"summary": "No measurement of wetting was found for these crystals, so the values are unchecked. On insulating oxides and halides, the same method's changes were 0.73 J/m² off, against 0.84 for predicting none.", "properties": {}}, "warnings": ["This face's ending names its highest atoms, or an ionic crystal's highest cation, which needn't make up its whole outer plane."], "work_of_adhesion_J_per_m2": 0.94, "work_to_part_J_per_m2": 1.48, "work_to_part_before_sides_relax_J_per_m2": 1.68, "work_to_part_by_PET_MAD_J_per_m2": 1.2, "given_back_as_sides_relax_J_per_m2": {"film": 0.14, "ceramic": 0.06}, "contact_angle_degrees": 0, "metal_surface_energy_J_per_m2": 0.47, "ceramic_surface_energy_mean_of_both_faces_J_per_m2": 2.83, "first_layer_above_highest_ceramic_atom_angstrom": 1.89, "first_layer_to_nearest_ceramic_atom": {"Tl–Co": {"least_angstrom": 2.62, "mean_angstrom": 2.92, "film_atoms": 13, "film_atoms_near_the_least": 10, "near_means_within_angstrom": 0.35}, "Tl–Si": {"least_angstrom": 2.81, "mean_angstrom": 3.04, "film_atoms": 13, "film_atoms_near_the_least": 10, "near_means_within_angstrom": 0.35}}, "in_the_top_angstrom_of_a_cell_of_the_bare_face": "1 Co and 3 Si", "area_angstrom2": 132.7, "film_principal_strains": [-0.0162, -0.0162], "angle_as_laid_between_film_shortest_in_plane_bond_and_face_shortest_repeat_degrees": 13.9, "k_mesh": [3, 3, 1], "crystals": ["CoSi is indexed in P213, with a = 4.376 Å, as DFT relaxed it. It started from the Crystallography Open Database's entry 1010036, which PET-MAD relaxed first."], "structure_relaxed_by_PET_MAD": {"cell_angstrom": [[12.376, 0.0, 0.0], [-6.188, 10.718, 0.0], [0.0, 0.0, 31.481]], "elements": ["Co", "Co", "Co", "Co", "Si", "Si", "Si", "Si", "Si", "Si", "Si", "Si", "Si", "Si", "Si", "Si", "Co", "Co", "Co", "Co", "Co", "Co", "Co", "Co", "Co", "Co", "Co", "Co", "Si", "Si", "Si", "Si", "Co", "Co", "Co", "Co", "Si", "Si", "Si", "Si", "Si", "Si", "Si", "Si", "Si", "Si", "Si", "Si", "Co", "Co", "Co", "Co", "Co", "Co", "Co", "Co", "Co", "Co", "Co", "Co", "Si", "Si", "Si", "Si", "Co", "Co", "Co", "Co", "Si", "Si", "Si", "Si", "Si", "Si", "Si", "Si", "Si", "Si", "Si", "Si", "Co", "Co", "Co", "Co", "Co", "Co", "Co", "Co", "Co", "Co", "Co", "Co", "Si", "Si", "Si", "Si", "Co", "Co", "Co", "Co", "Si", "Si", "Si", "Si", "Si", "Si", "Si", "Si", "Si", "Si", "Si", "Si", "Co", "Co", "Co", "Co", "Co", "Co", "Co", "Co", "Co", "Co", "Co", "Co", "Si", "Si", "Si", "Si", "Tl", "Tl", "Tl", "Tl", "Tl", "Tl", "Tl", "Tl", "Tl", "Tl", "Tl", "Tl", "Tl", "Tl", "Tl", "Tl", "Tl", "Tl", "Tl", "Tl", "Tl", "Tl", "Tl", "Tl", "Tl", "Tl", "Tl", "Tl", "Tl", "Tl", "Tl", "Tl", "Tl", "Tl", "Tl", "Tl", "Tl", "Tl", "Tl", "Tl", "Tl", "Tl", "Tl", "Tl", "Tl", "Tl", "Tl", "Tl", "Tl", "Tl", "Tl", "Tl"], "positions_angstrom": [[0.019, 7.121, 15.259], [3.097, 1.789, 15.299], [6.215, 7.175, 15.244], [9.251, 1.786, 15.242], [-2.471, 10.437, 14.619], [0.604, 5.054, 14.551], [3.678, 10.431, 14.628], [6.801, 5.106, 14.639], [-2.078, 7.641, 14.633], [0.996, 2.281, 14.624], [4.106, 7.653, 14.63], [7.195, 2.338, 14.531], [-4.664, 8.698, 14.554], [-1.628, 3.322, 14.611], [1.495, 8.704, 14.637], [4.572, 3.367, 14.61], [-0.677, 9.307, 13.848], [2.419, 3.939, 13.837], [5.502, 9.32, 13.839], [8.604, 3.972, 13.824], [2.228, 6.656, 13.838], [5.307, 1.306, 13.847], [8.424, 6.651, 13.83], [11.498, 1.287, 13.839], [-1.532, 5.457, 13.838], [1.57, 0.116, 13.847], [4.663, 5.48, 13.837], [7.737, 0.108, 13.833], [0.004, 7.15, 13.035], [3.094, 1.787, 13.052], [6.189, 7.147, 13.026], [9.286, 1.78, 13.025], [-3.084, 8.933, 12.748], [-0.002, 3.561, 12.75], [3.093, 8.932, 12.758], [6.188, 3.582, 12.748], [-2.501, 6.806, 12.104], [0.587, 1.441, 12.107], [3.683, 6.808, 12.108], [6.767, 1.446, 12.096], [-5.224, 9.495, 12.102], [-2.132, 4.128, 12.1], [0.962, 9.486, 12.108], [4.054, 4.133, 12.106], [-1.54, 10.502, 12.112], [1.555, 5.135, 12.101], [4.641, 10.499, 12.108], [7.738, 5.148, 12.1], [-0.65, 5.734, 11.312], [2.444, 0.38, 11.314], [5.537, 5.738, 11.307], [8.628, 0.376, 11.31], [-0.89, 8.416, 11.311], [2.203, 3.053, 11.31], [5.296, 8.419, 11.312], [8.388, 3.057, 11.307], [1.55, 7.281, 11.315], [4.639, 1.923, 11.315], [7.739, 7.287, 11.308], [10.83, 1.922, 11.309], [-3.091, 8.935, 10.476], [0.002, 3.572, 10.477], [3.095, 8.933, 10.48], [6.188, 3.575, 10.476], [0.0, 0.0, 10.261], [-3.094, 5.359, 10.261], [6.188, 0.0, 10.261], [3.094, 5.359, 10.261], [0.584, 8.613, 9.543], [3.678, 3.254, 9.543], [6.772, 8.613, 9.543], [9.866, 3.254, 9.543], [0.979, 5.906, 9.544], [4.073, 0.547, 9.544], [7.167, 5.906, 9.544], [10.262, 0.547, 9.544], [-1.563, 6.917, 9.543], [1.531, 1.558, 9.543], [4.626, 6.917, 9.543], [7.72, 1.558, 9.543], [-3.764, 7.546, 8.772], [-0.67, 2.187, 8.772], [2.424, 7.546, 8.772], [5.518, 2.187, 8.772], [-3.959, 10.205, 8.772], [-0.865, 4.846, 8.772], [2.23, 10.205, 8.772], [5.324, 4.846, 8.772], [-1.558, 9.044, 8.772], [1.536, 3.684, 8.772], [4.63, 9.044, 8.772], [7.724, 3.684, 8.772], [-6.188, 10.718, 8.02], [-3.094, 5.359, 8.02], [0.0, 10.718, 8.02], [3.095, 5.359, 8.02], [0.0, 7.145, 7.8], [3.094, 1.786, 7.8], [6.189, 7.145, 7.8], [9.283, 1.786, 7.8], [-2.543, 10.386, 6.868], [0.551, 5.026, 6.868], [3.645, 10.386, 6.868], [6.739, 5.026, 6.868], [-2.11, 7.728, 6.869], [0.984, 2.369, 6.869], [4.078, 7.728, 6.869], [7.172, 2.369, 6.869], [-4.628, 8.682, 6.868], [-1.534, 3.323, 6.868], [1.56, 8.682, 6.868], [4.654, 3.323, 6.868], [-0.607, 9.322, 6.369], [2.487, 3.963, 6.369], [5.581, 9.322, 6.369], [8.675, 3.963, 6.369], [2.189, 6.583, 6.369], [5.283, 1.224, 6.369], [8.377, 6.583, 6.369], [11.471, 1.224, 6.369], [-1.581, 5.532, 6.368], [1.513, 0.172, 6.368], [4.607, 5.532, 6.368], [7.701, 0.172, 6.368], [0.001, 7.145, 5.5], [3.095, 1.786, 5.5], [6.189, 7.145, 5.5], [9.283, 1.786, 5.5], [15.447, -0.044, 17.481], [11.802, 8.294, 17.598], [18.866, 0.45, 16.531], [13.566, 2.886, 17.462], [14.564, 5.993, 16.795], [15.286, 9.251, 17.49], [10.353, 1.781, 17.641], [16.855, 3.127, 17.489], [17.616, 6.442, 17.569], [6.143, 10.193, 16.538], [20.196, 3.81, 17.154], [8.404, 7.299, 17.18], [10.932, 5.176, 16.956], [8.018, 9.628, 20.303], [10.38, 7.233, 20.423], [11.426, 10.524, 20.277], [11.94, 1.426, 20.415], [12.756, 4.785, 20.234], [13.797, 8.024, 20.434], [20.895, 0.634, 20.361], [15.21, 2.228, 20.43], [16.065, 5.519, 20.321], [17.127, 8.88, 20.335], [18.567, 3.091, 20.327], [7.08, 6.356, 20.422], [9.496, 3.95, 20.355], [15.643, 0.385, 23.222], [11.835, 8.629, 23.222], [18.975, 1.209, 23.222], [13.263, 2.858, 23.222], [14.215, 6.156, 23.222], [15.167, 9.454, 23.222], [9.931, 2.034, 23.222], [16.595, 3.682, 23.222], [17.547, 6.98, 23.222], [6.122, 10.278, 23.222], [19.927, 4.507, 23.222], [8.503, 7.805, 23.222], [10.883, 5.332, 23.222], [8.027, 9.729, 25.981], [10.407, 7.255, 25.981], [11.359, 10.553, 25.981], [11.835, 1.484, 25.981], [12.787, 4.782, 25.981], [13.739, 8.08, 25.981], [20.879, 0.66, 25.981], [15.167, 2.308, 25.981], [16.119, 5.606, 25.981], [17.071, 8.904, 25.981], [18.499, 3.133, 25.981], [7.075, 6.431, 25.981], [9.455, 3.957, 25.981]]}, "structure_relaxed_by_DFT": {"cell_angstrom": [[12.376, 0.0, 0.0], [-6.188, 10.718, 0.0], [0.0, 0.0, 31.481]], "elements": ["Co", "Co", "Co", "Co", "Si", "Si", "Si", "Si", "Si", "Si", "Si", "Si", "Si", "Si", "Si", "Si", "Co", "Co", "Co", "Co", "Co", "Co", "Co", "Co", "Co", "Co", "Co", "Co", "Si", "Si", "Si", "Si", "Co", "Co", "Co", "Co", "Si", "Si", "Si", "Si", "Si", "Si", "Si", "Si", "Si", "Si", "Si", "Si", "Co", "Co", "Co", "Co", "Co", "Co", "Co", "Co", "Co", "Co", "Co", "Co", "Si", "Si", "Si", "Si", "Co", "Co", "Co", "Co", "Si", "Si", "Si", "Si", "Si", "Si", "Si", "Si", "Si", "Si", "Si", "Si", "Co", "Co", "Co", "Co", "Co", "Co", "Co", "Co", "Co", "Co", "Co", "Co", "Si", "Si", "Si", "Si", "Co", "Co", "Co", "Co", "Si", "Si", "Si", "Si", "Si", "Si", "Si", "Si", "Si", "Si", "Si", "Si", "Co", "Co", "Co", "Co", "Co", "Co", "Co", "Co", "Co", "Co", "Co", "Co", "Si", "Si", "Si", "Si", "Tl", "Tl", "Tl", "Tl", "Tl", "Tl", "Tl", "Tl", "Tl", "Tl", "Tl", "Tl", "Tl", "Tl", "Tl", "Tl", "Tl", "Tl", "Tl", "Tl", "Tl", "Tl", "Tl", "Tl", "Tl", "Tl", "Tl", "Tl", "Tl", "Tl", "Tl", "Tl", "Tl", "Tl", "Tl", "Tl", "Tl", "Tl", "Tl", "Tl", "Tl", "Tl", "Tl", "Tl", "Tl", "Tl", "Tl", "Tl", "Tl", "Tl", "Tl", "Tl"], "positions_angstrom": [[0.013, 7.123, 15.242], [3.085, 1.793, 15.295], [6.216, 7.183, 15.221], [9.242, 1.784, 15.224], [-2.494, 10.45, 14.603], [0.61, 5.074, 14.541], [3.665, 10.442, 14.597], [6.797, 5.124, 14.624], [-2.076, 7.644, 14.63], [1.001, 2.293, 14.605], [4.104, 7.658, 14.641], [7.208, 2.343, 14.504], [-4.667, 8.68, 14.524], [-1.637, 3.318, 14.613], [1.49, 8.69, 14.619], [4.55, 3.365, 14.598], [-0.686, 9.31, 13.874], [2.416, 3.936, 13.838], [5.499, 9.321, 13.842], [8.605, 3.978, 13.836], [2.224, 6.652, 13.85], [5.299, 1.304, 13.874], [8.426, 6.647, 13.836], [11.489, 1.29, 13.857], [-1.534, 5.457, 13.859], [1.557, 0.12, 13.867], [4.666, 5.489, 13.849], [7.728, 0.113, 13.836], [0.004, 7.15, 13.02], [3.09, 1.788, 13.039], [6.182, 7.151, 13.008], [9.285, 1.782, 13.006], [-3.088, 8.932, 12.748], [-0.005, 3.57, 12.753], [3.089, 8.932, 12.753], [6.187, 3.585, 12.755], [-2.506, 6.801, 12.094], [0.577, 1.441, 12.101], [3.676, 6.806, 12.102], [6.757, 1.441, 12.086], [-5.23, 9.503, 12.088], [-2.136, 4.136, 12.094], [0.957, 9.49, 12.096], [4.051, 4.141, 12.098], [-1.536, 10.501, 12.106], [1.56, 5.138, 12.087], [4.642, 10.498, 12.091], [7.741, 5.148, 12.087], [-0.645, 5.73, 11.312], [2.447, 0.378, 11.317], [5.54, 5.732, 11.306], [8.632, 0.371, 11.304], [-0.899, 8.413, 11.313], [2.193, 3.051, 11.311], [5.286, 8.416, 11.303], [8.377, 3.056, 11.308], [1.549, 7.292, 11.31], [4.637, 1.932, 11.316], [7.74, 7.297, 11.308], [10.83, 1.933, 11.307], [-3.092, 8.935, 10.483], [0.0, 3.571, 10.484], [3.093, 8.932, 10.485], [6.186, 3.572, 10.484], [0.0, 0.0, 10.261], [-3.094, 5.359, 10.261], [6.188, 0.0, 10.261], [3.094, 5.359, 10.261], [0.584, 8.613, 9.543], [3.678, 3.254, 9.543], [6.772, 8.613, 9.543], [9.866, 3.254, 9.543], [0.979, 5.906, 9.544], [4.073, 0.547, 9.544], [7.167, 5.906, 9.544], [10.262, 0.547, 9.544], [-1.563, 6.917, 9.543], [1.531, 1.558, 9.543], [4.626, 6.917, 9.543], [7.72, 1.558, 9.543], [-3.764, 7.546, 8.772], [-0.67, 2.187, 8.772], [2.424, 7.546, 8.772], [5.518, 2.187, 8.772], [-3.959, 10.205, 8.772], [-0.865, 4.846, 8.772], [2.23, 10.205, 8.772], [5.324, 4.846, 8.772], [-1.558, 9.044, 8.772], [1.536, 3.684, 8.772], [4.63, 9.044, 8.772], [7.724, 3.684, 8.772], [-6.188, 10.718, 8.02], [-3.094, 5.359, 8.02], [0.0, 10.718, 8.02], [3.095, 5.359, 8.02], [0.0, 7.145, 7.8], [3.094, 1.786, 7.8], [6.189, 7.145, 7.8], [9.283, 1.786, 7.8], [-2.543, 10.386, 6.868], [0.551, 5.026, 6.868], [3.645, 10.386, 6.868], [6.739, 5.026, 6.868], [-2.11, 7.728, 6.869], [0.984, 2.369, 6.869], [4.078, 7.728, 6.869], [7.172, 2.369, 6.869], [-4.628, 8.682, 6.868], [-1.534, 3.323, 6.868], [1.56, 8.682, 6.868], [4.654, 3.323, 6.868], [-0.607, 9.322, 6.369], [2.487, 3.963, 6.369], [5.581, 9.322, 6.369], [8.675, 3.963, 6.369], [2.189, 6.583, 6.369], [5.283, 1.224, 6.369], [8.377, 6.583, 6.369], [11.471, 1.224, 6.369], [-1.581, 5.532, 6.368], [1.513, 0.172, 6.368], [4.607, 5.532, 6.368], [7.701, 0.172, 6.368], [0.001, 7.145, 5.5], [3.095, 1.786, 5.5], [6.189, 7.145, 5.5], [9.283, 1.786, 5.5], [15.375, -0.002, 17.457], [11.644, 8.412, 17.501], [18.884, 0.434, 16.451], [13.628, 2.987, 17.405], [14.404, 6.194, 16.909], [15.329, 9.372, 17.423], [10.487, 1.829, 17.548], [16.948, 3.016, 17.452], [17.542, 6.246, 17.432], [6.159, 10.205, 16.46], [20.292, 3.8, 17.122], [8.299, 7.311, 17.195], [10.96, 5.255, 16.986], [7.998, 9.625, 20.2], [10.362, 7.186, 20.253], [11.427, 10.524, 20.112], [11.952, 1.408, 20.256], [12.756, 4.8, 20.109], [13.792, 8.004, 20.219], [20.892, 0.596, 20.175], [15.203, 2.22, 20.244], [16.078, 5.486, 20.182], [17.168, 8.843, 20.148], [18.614, 3.059, 20.208], [7.085, 6.353, 20.236], [9.495, 3.913, 20.198], [15.654, 0.365, 22.965], [11.846, 8.61, 22.965], [18.986, 1.189, 22.965], [13.274, 2.838, 22.965], [14.226, 6.136, 22.965], [15.178, 9.434, 22.965], [9.942, 2.014, 22.965], [16.606, 3.663, 22.965], [17.558, 6.961, 22.965], [6.134, 10.259, 22.965], [19.938, 4.487, 22.965], [8.514, 7.785, 22.965], [10.894, 5.312, 22.965], [8.038, 9.709, 25.723], [10.418, 7.236, 25.723], [11.37, 10.533, 25.723], [11.846, 1.464, 25.723], [12.798, 4.762, 25.723], [13.75, 8.06, 25.723], [20.89, 0.64, 25.723], [15.178, 2.289, 25.723], [16.13, 5.587, 25.723], [17.082, 8.884, 25.723], [18.51, 3.113, 25.723], [7.086, 6.411, 25.723], [9.466, 3.938, 25.723]]}, "work_of_adhesion_is_capped": "The calculated work to part is larger than the metal's own work of cohesion, so the work of adhesion is the latter. The work to part is the interface's, and a margin of under about 0.1 J/m² doesn't settle which would break first.", "run_times": ["search of a film's placings with PET-MAD (180 atoms): 122 s on 16 vCPUs (AMD EPYC).", "r²SCAN+rVV10 relaxation of a slab (180 atoms): 334 s on 60 vCPUs (AMD EPYC).", "r²SCAN+rVV10 relaxation of a slab, 4 runs (52 to 128 atoms): 140 to 521 s each on 16 vCPUs (AMD EPYC, Intel Xeon)."]}